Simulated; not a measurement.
{"material": "amorphous Hf₀.₆Zr₀.₄O₂ on GaAs", "family": "amorphous insulators on silicon, germanium and other cubic channels", "design": {"channel": "GaAs", "host": "Hf", "guest": "Zr", "share": 0.4, "nitrogen": 0}, "what": "one cell of amorphous Hf₀.₆Zr₀.₄O₂", "formula": "Hf20Zr13O66", "method": "Quenched from the melt with the learned potential PET-MAD, which also gave the vibrations, and relaxed with its cell in r²SCAN (our DFT code). The gap with vibrations is from one snapshot, so its difference from the gap at rest is noisy. A gap is at Γ. It passes over one filled level for every 20 anions, and up to as many empty ones that are spread over fewer than ten atoms. The optical permittivity is from r²SCAN in VASP.", "check_against_measurements": {"summary": "This method failed its check, against internal photoemission from one group on 12 channels and photoemission from seven groups on silicon. Between channels, a change in the insulator's conduction edge over the channel's valence edge was 0.68 eV off (root mean square), where 0.5 was allowed and predicting no change gives 0.70. A change of insulator was 0.69 eV off for electrons, against 0.64, and 0.87 for holes, against 0.92. Without silica, both were about twice as far off as predicting no change. Against internal photoemission, the conduction edges of insulators other than silica lay 0.5 eV too low on silicon, on average, and 0.5 eV too high on germanium. Barriers for holes were 0.7 eV too high on average, and Al₂O₃'s and HfO₂'s on silicon 0.9 to 2.3 eV too high. Nine of the alloy channels weren't compared, SiGe among them. The channel's gap, which the barrier for electrons subtracts, is unchecked, as are the density, the permittivity and the bonds.", "properties": {}}, "caveats": ["By our own rule, a cell is partly crystallised if its cations' strongest Bragg peak is over half a perfect crystal's. Glassy ones have 0.15 to 0.4 of it, and some lie between.", "The hybrid's gaps of these glasses can miss those of real films by about 2 eV either way. Silica's is 9.9 eV against a measured 8.9 (Afanas'ev and Stesmans, 2000)."], "quench_ps": 13.8, "partly_crystallised": false, "density_g_cm3": 7.542, "optical_permittivity_zz": 4.29, "gap_ev": {"r2scan": 4.211, "hse06": 5.3, "dielectric_dependent_pbe0": 5.907, "dielectric_dependent_pbe0_with_vibrations": 5.686}, "cations": {"Hf": {"anions_around": 6.4, "median_bond_angstrom": 2.116}, "Zr": {"anions_around": 6.462, "median_bond_angstrom": 2.122}}, "largest_force_left_ev_angstrom": 0.04, "structure_from_learned_potential": {"lattice_angstrom": [[10.858, 0.0, 0.0], [0.0, 10.858, 0.0], [0.0, 0.0, 10.858]], "sites_fractional": [["O", 0.7539, 0.1477, 0.2942], ["O", 0.3136, 0.6807, 0.2036], ["O", 0.6067, 0.5074, 0.3438], ["Hf", 0.607, 0.2811, 0.3478], ["Hf", 0.4504, 0.8236, 0.1876], ["O", 0.5128, 0.3347, 0.9202], ["Zr", 0.6744, 0.4943, 0.5369], ["Hf", 0.8169, 0.182, 0.8571], ["O", 0.2259, 0.994, 0.5813], ["O", 0.6048, 0.9547, 0.1692], ["Zr", 0.3591, 0.2723, 0.0213], ["O", 0.8062, 0.6513, 0.1418], ["O", 0.9517, 0.0482, 0.4839], ["Hf", 0.6468, 0.9879, 0.3536], ["O", 0.2252, 0.7494, 0.9778], ["O", 0.2222, 0.1369, 0.3758], ["O", 0.6738, 0.4531, 0.725], ["Zr", 0.162, 0.8174, 0.6222], ["O", 0.1925, 0.369, 0.5534], ["O", 0.2292, 0.2355, 0.1551], ["Hf", 0.6004, 0.0173, 0.6626], ["Hf", 0.0794, 0.7898, 0.0848], ["O", 0.0044, 0.0801, 0.2326], ["O", 0.4582, 0.9684, 0.8128], ["O", 0.704, 0.0867, 0.5276], ["O", 0.035, 0.4526, 0.7284], ["O", 0.3541, 0.4004, 0.7181], ["O", 0.334, 0.3882, 0.3436], ["Hf", 0.5834, 0.0145, 0.9863], ["O", 0.8554, 0.5656, 0.3676], ["Zr", 0.159, 0.3123, 0.3336], ["O", 0.4298, 0.1156, 0.6078], ["Hf", 0.8526, 0.4879, 0.7828], ["O", 0.0199, 0.7051, 0.247], ["Hf", 0.1798, 0.3325, 0.7537], ["Hf", 0.8613, 0.201, 0.5227], ["Zr", 0.5026, 0.4824, 0.8034], ["O", 0.1607, 0.6296, 0.5451], ["O", 0.8909, 0.0209, 0.7952], ["Hf", 0.4397, 0.5217, 0.2505], ["O", 0.2007, 0.4053, 0.9213], ["O", 0.1078, 0.5124, 0.3438], ["Zr", 0.366, 0.445, 0.5306], ["Zr", 0.4735, 0.7377, 0.5212], ["Hf", 0.3557, 0.0212, 0.4479], ["Zr", 0.0574, 0.0217, 0.8865], ["O", 0.6514, 0.1055, 0.823], ["O", 0.3791, 0.6034, 0.4167], ["O", 0.6973, 0.8671, 0.6934], ["O", 0.357, 0.9691, 0.2532], ["O", 0.9584, 0.1552, 0.9872], ["O", 0.0172, 0.3398, 0.2047], ["O", 0.7493, 0.3369, 0.4556], ["O", 0.3537, 0.7671, 0.6751], ["O", 0.5378, 0.3447, 0.183], ["O", 0.1641, 0.9817, 0.0336], ["Zr", 0.6865, 0.6988, 0.0133], ["Hf", 0.9507, 0.5241, 0.2129], ["O", 0.9675, 0.8601, 0.9618], ["O", 0.1336, 0.8831, 0.2485], ["Zr", 0.6627, 0.3684, 0.0398], ["O", 0.7975, 0.3845, 0.1696], ["O", 0.4417, 0.1111, 0.0441], ["O", 0.3549, 0.4591, 0.0978], ["O", 0.7189, 0.1768, 0.0362], ["O", 0.3061, 0.2085, 0.8571], ["O", 0.1175, 0.1539, 0.7553], ["O", 0.0652, 0.59, 0.0592], ["O", 0.9962, 0.3172, 0.4533], ["O", 0.5228, 0.3526, 0.5045], ["O", 0.566, 0.6588, 0.1655], ["O", 0.7164, 0.8696, 0.946], ["O", 0.8568, 0.2621, 0.695], ["O", 0.5541, 0.8029, 0.3391], ["O", 0.7957, 0.862, 0.3363], ["O", 0.4864, 0.83, 0.0034], ["O", 0.0637, 0.8175, 0.4622], ["Hf", 0.8853, 0.2086, 0.1596], ["Hf", 0.2015, 0.0557, 0.1963], ["O", 0.2113, 0.9166, 0.8034], ["O", 0.6615, 0.6792, 0.4994], ["O", 0.4956, 0.5669, 0.6212], ["O", 0.8558, 0.5319, 0.6014], ["Hf", 0.9694, 0.93, 0.3544], ["O", 0.5119, 0.1232, 0.3635], ["Hf", 0.2404, 0.5605, 0.0024], ["Hf", 0.8444, 0.8355, 0.7981], ["Zr", 0.0255, 0.4924, 0.5292], ["Hf", 0.7107, 0.6758, 0.3147], ["O", 0.5211, 0.9255, 0.5145], ["O", 0.311, 0.8251, 0.4408], ["O", 0.8168, 0.6535, 0.8606], ["O", 0.386, 0.6122, 0.879], ["Hf", 0.181, 0.702, 0.359], ["O", 0.6216, 0.5365, 0.9544], ["O", 0.005, 0.801, 0.7124], ["Zr", 0.3613, 0.803, 0.8587], ["Zr", 0.3086, 0.0695, 0.7367], ["O", 0.8175, 0.3653, 0.9171]]}, "structure_after_r2scan": {"lattice_angstrom": [[10.722, -0.066, 0.183], [-0.066, 10.715, 0.05], [0.183, 0.05, 11.141]], "sites_fractional": [["O", 0.7474, 0.1495, 0.2824], ["O", 0.3131, 0.6784, 0.2091], ["O", 0.6036, 0.5016, 0.342], ["Hf", 0.6104, 0.2862, 0.3459], ["Hf", 0.4524, 0.8224, 0.1837], ["O", 0.5113, 0.333, 0.9217], ["Zr", 0.685, 0.4967, 0.5278], ["Hf", 0.8169, 0.1829, 0.8539], ["O", 0.2216, 0.9982, 0.5848], ["O", 0.6052, 0.954, 0.1635], ["Zr", 0.3541, 0.2724, 0.0194], ["O", 0.8091, 0.6586, 0.1382], ["O", 0.9488, 0.0469, 0.4796], ["Hf", 0.6429, 0.9895, 0.3466], ["O", 0.2273, 0.7529, 0.9866], ["O", 0.219, 0.1295, 0.3714], ["O", 0.6741, 0.4606, 0.7168], ["Zr", 0.1619, 0.8169, 0.6199], ["O", 0.1974, 0.3678, 0.5727], ["O", 0.2271, 0.2373, 0.159], ["Hf", 0.6005, 0.019, 0.6581], ["Hf", 0.075, 0.7918, 0.0887], ["O", 0.0041, 0.078, 0.2294], ["O", 0.4556, 0.9705, 0.8084], ["O", 0.7026, 0.0903, 0.5211], ["O", 0.0362, 0.4544, 0.7376], ["O", 0.3632, 0.3886, 0.722], ["O", 0.3366, 0.3818, 0.3521], ["Hf", 0.5811, 0.0179, 0.9846], ["O", 0.8382, 0.5635, 0.3618], ["Zr", 0.1591, 0.3076, 0.3301], ["O", 0.4303, 0.1169, 0.6058], ["Hf", 0.8503, 0.4934, 0.7769], ["O", 0.0155, 0.7069, 0.2533], ["Hf", 0.181, 0.3344, 0.7639], ["Hf", 0.8629, 0.2014, 0.5246], ["Zr", 0.5038, 0.4824, 0.8018], ["O", 0.165, 0.6294, 0.5453], ["O", 0.8998, 0.0228, 0.799], ["Hf", 0.4377, 0.5178, 0.2532], ["O", 0.2077, 0.4073, 0.9274], ["O", 0.1066, 0.5124, 0.3498], ["Zr", 0.3735, 0.44, 0.5355], ["Zr", 0.4698, 0.7365, 0.5198], ["Hf", 0.354, 0.0219, 0.4501], ["Zr", 0.0603, 0.0252, 0.8963], ["O", 0.6518, 0.1055, 0.8172], ["O", 0.3815, 0.6006, 0.4177], ["O", 0.7006, 0.8698, 0.6908], ["O", 0.3636, 0.9647, 0.2607], ["O", 0.9573, 0.1621, 0.9864], ["O", 0.0142, 0.3391, 0.2134], ["O", 0.7588, 0.3358, 0.4458], ["O", 0.3518, 0.7703, 0.6764], ["O", 0.5396, 0.3458, 0.1827], ["O", 0.1608, 0.9805, 0.0403], ["Zr", 0.6893, 0.7008, 0.0118], ["Hf", 0.9465, 0.5238, 0.218], ["O", 0.97, 0.8587, 0.9606], ["O", 0.1384, 0.882, 0.2497], ["Zr", 0.6615, 0.3687, 0.0374], ["O", 0.8016, 0.3875, 0.1563], ["O", 0.426, 0.1019, 0.0488], ["O", 0.3525, 0.4576, 0.1043], ["O", 0.7115, 0.1748, 0.0286], ["O", 0.2955, 0.1977, 0.868], ["O", 0.1156, 0.1579, 0.7545], ["O", 0.0665, 0.5899, 0.0695], ["O", 0.0082, 0.3112, 0.4579], ["O", 0.532, 0.3501, 0.5081], ["O", 0.5667, 0.6583, 0.1651], ["O", 0.7149, 0.8747, 0.9421], ["O", 0.8537, 0.2617, 0.6916], ["O", 0.5491, 0.804, 0.3354], ["O", 0.7934, 0.8651, 0.3317], ["O", 0.4831, 0.8305, 0.0014], ["O", 0.0617, 0.8168, 0.4637], ["Hf", 0.8887, 0.2072, 0.1571], ["Hf", 0.2164, 0.052, 0.1942], ["O", 0.2065, 0.9171, 0.8055], ["O", 0.6593, 0.6808, 0.4908], ["O", 0.4925, 0.5679, 0.6214], ["O", 0.8658, 0.5286, 0.5958], ["Hf", 0.9709, 0.928, 0.3542], ["O", 0.5093, 0.1265, 0.3645], ["Hf", 0.2439, 0.5627, 0.0106], ["Hf", 0.8445, 0.84, 0.7945], ["Zr", 0.0419, 0.4837, 0.5398], ["Hf", 0.7069, 0.6813, 0.3074], ["O", 0.5225, 0.9252, 0.513], ["O", 0.3068, 0.8259, 0.4482], ["O", 0.8155, 0.6572, 0.8591], ["O", 0.3845, 0.6125, 0.877], ["Hf", 0.1787, 0.7023, 0.3605], ["O", 0.6197, 0.5383, 0.9531], ["O", 0.0023, 0.7909, 0.7094], ["Zr", 0.3588, 0.8059, 0.8571], ["Zr", 0.3054, 0.072, 0.734], ["O", 0.8127, 0.3679, 0.907]]}, "run_times": ["r²SCAN and HSE06 on the channel's crystal in our DFT code (8 atoms): 46 s on 16 vCPUs (Intel Xeon).", "melt, quench and vibrations of the glass with PET-MAD, 6 runs (99 atoms): 1,323 to 3,395 s each on 4 vCPUs (AMD EPYC, Intel Xeon).", "r²SCAN relaxation of the glass in our DFT code, 6 runs (99 atoms): 97 to 280 s each on 16 vCPUs (AMD EPYC, Intel Xeon).", "levels of the glass in our DFT code, once with HSE06 and twice with dielectric-dependent PBE0, 6 runs (99 atoms): 339 to 911 s each on 16 vCPUs (AMD EPYC, Intel Xeon).", "melt and quench of the insulator on the channel with PET-MAD, 10 runs (226 atoms): 552 to 1,544 s each on 16 vCPUs (AMD EPYC, Intel Xeon).", "r²SCAN relaxation of the stack in our DFT code, 10 runs (226 atoms): 315 to 813 s each on 16 vCPUs (AMD EPYC, Intel Xeon)."]}